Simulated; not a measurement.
{"formula": "RhAu2Sn4", "space_group": "C2/m", "property": "optical response and colour of a metal", "method": {"name": "r²SCAN", "program": "dft", "known_error": "In our tests on 21 metals, its reflectance near 633 nm missed the measured one by 4 percentage points in the median, but by 19 to 28 in copper, TiN and AuAl₂, and in an earlier test by 38 in VN."}, "notes": ["The spectrum is that of independent particles, without local fields or spin–orbit coupling. The free electrons' damping isn't calculated, but taken as 0.1 eV. The transitions between bands are smeared by 0.1 eV, and their lifetimes, which would smooth peaks and dips, are left out.", "A reflectance is a flat surface's at normal incidence, and the colour is that of its mirror reflection in daylight. They and ε are means over polarisations. The film is free-standing and has that mean ε, and the sunlight is AM1.5G. The sphere is far smaller than the wavelength, and a value for a range is a mean over photon energy.", "r²SCAN puts the filled d bands of Au too high, so any transitions from them begin too low, in a true metal by some tenths of an eV.", "The lowest plasmon is taken as the first energy at which ε₁ rises through zero with an ε₂ under 2, or under 5 if that zero is sharp. The strongest peak of energy loss can lie far higher. Over 8 eV ε₁ often grazes zero, so the plasmon can be many eV wide, and another zero could have counted. Its energy hasn't been tested against measurement."], "values": {"unscreened_plasma_energy_of_free_electrons_eV": 5.39, "least_unscreened_plasma_energy_over_polarisations_eV": 4.3, "polarisation_of_plasmon_and_onset": "in the direction in which the crystal conducts best", "lowest_plasmon_eV": 13.42, "interband_onset_eV": null, "reflectance_percent": {"450 nm": 64, "550 nm": 63, "633 nm": 62, "650 nm": 62}, "permittivity_at_633_nm": {"ε1": -4.3, "ε2": 24}, "interband_ε2": {"0.5 eV": 86, "0.75 eV": 58, "1 eV": 36, "1.25 eV": 34, "1.5 eV": 28, "2 eV": 24, "3 eV": 14, "5 eV": 5.0}, "plasmonic_quality_−ε1/ε2_at_633_nm": 0.18, "colour_CIELAB": {"L*": 83, "a*": 0, "b*": -1, "C*": 1}, "sunlight_absorbed_by_an_opaque_piece_percent": 33, "daylight_through_a_10_nm_film_percent": 18, "width_of_hyperbolic_range_eV": 0.0, "absorption_of_a_small_sphere_in_water_um2_per_um3": {"400 to 700 nm": 13, "700 to 1350 nm": 4.0}, "mean_interband_ε2_from_800_to_2500_nm": 46}, "structure": {"cell": {"a": 13.028, "b": 4.096, "c": 6.825, "beta": 119.93}, "sites": [["Rh", "2a", 0, 0, 0], ["Au", "4i", 0.257, 0, 0.2707], ["Sn", "4i", 0.1015, 0, 0.4513], ["Sn", "4i", 0.3811, 0, 0.0408]], "relaxed_in": "r²SCAN", "starting_structure": "a calculated one from the Alexandria database"}, "ground_state": {"method": "r²SCAN", "program": "dft", "energy_above_hull_meV_per_atom": 13, "magnetic_order": "none"}, "notes_on_the_results": {"notes": ["The free electrons' plasma energy is 5.39 eV (6.6 along b, 5.0 at 22° from c and 4.3 at 52° from a). The plasmon is given for light polarised in the direction in which the crystal conducts best. With the transitions between bands, the lowest plasmon lies at 13.42 eV, where that polarisation's ε₁ rises through zero and ε₂, with the free electrons' part, is 1.2.", "For light polarised in the direction in which the crystal conducts best, the ε₂ of the transitions between bands is already over 1 at 0.3 eV, the lowest energy that is looked at, so no onset is given. A clear window, in which it stays under 1 just above the plasmon, is looked for only where the plasmon lies under 5 eV.", "At 633 nm, by axis, ε is −12 + 18i along b, −7.7 + 26i at 7° from c and 6.8 + 27i nearly perpendicular to the bc plane. Depending on the polarisation, the reflectance runs from 55 to 67%, a contrast of 12 points.", "The absorption of a small sphere of it in water has no strong, clear peak between 0.5 and 5 eV, but rises to 106 μm² per μm³ by 5 eV. The sphere's plasmon needs ε₁ near −3.5 and a small ε₂.", "From 0.98 eV to 2.33 eV, ε₁ is negative for one polarisation and positive for another. But to count as hyperbolic it has to be larger in size than ε₂ in both, and no such range is 0.05 eV wide. Within that stretch it comes nearest at 1.88 eV, where ε is −14 + 19i along b and 7.1 + 26i nearly perpendicular to the bc plane."]}, "run_times": {"this_property": ["r²SCAN single point with independent-particle optics (7 atoms, 384 k-points, 108 bands, k·p interpolation between the k-points): 2.0 min on 4 vCPUs (AMD EPYC)."]}}